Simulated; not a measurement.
{"formula": "VPd2", "space_group": "Immm", "property": "Raman spectrum", "method": {"name": "harmonic modes at Γ, from force constants by displacements in r²SCAN", "program": "The DFT code, with our own scripts for the modes and their symmetries", "known_error": "In our tests on 8 metals, half of 23 measured Raman lines were met within 2.1%, but three were 13 to 15% off."}, "notes": ["The lines' areas aren't calculated.", "The magnetic order has less symmetry than the atoms, and the modes are averaged over its domains, so any splitting that it causes is left out.", "Scattering by magnons is left out.", "The k-points can move a metal's low modes far: in our tests a denser mesh raised one by half in one metal, and made a large imaginary one real in another.", "The remaining notes are on the crystal's structure and ground state.", "r²SCAN can give a metal moments that are too large, or that the real one lacks, and can choose the wrong order.", "r²SCAN's large moments on V made several metals' volumes over 5% too large in our tests."], "caution": "Some of these results are doubtful; see the notes after them.", "values": {"lines_allowed_by_symmetry": 3, "strongest_line_cm-1": null, "strongest_line_percent_of_area": null, "strongest_line_efficiency_1e-9_per_cm_per_sr": null, "total_efficiency_1e-9_per_cm_per_sr": null, "lines": [{"frequency_cm-1": 132, "symmetry": "B2g", "kinetic_energy_and_motion": "Pd 100%"}, {"frequency_cm-1": 189, "symmetry": "B3g", "kinetic_energy_and_motion": "Pd 100%"}, {"frequency_cm-1": 210, "symmetry": "Ag", "kinetic_energy_and_motion": "Pd 100%"}], "optical_modes_by_where_symmetry_allows_them": {"Raman": "Ag + B2g + B3g", "infrared": "B1u + B2u + B3u"}}, "structure": {"cell": {"a": 2.746, "b": 3.805, "c": 8.282}, "sites": [["V", "2a", 0, 0, 0], ["Pd", "4i", 0, 0, 0.3367]], "relaxed_in": "r²SCAN", "starting_structure": "a measured one from the Crystallography Open Database"}, "ground_state": {"method": "r²SCAN", "program": "dft", "energy_above_hull_meV_per_atom": 0, "magnetic_order": "antiferromagnetic"}, "notes_on_the_results": {"notes": ["In r²SCAN the crystal has no gap, so any laser would be in resonance.", "A separate calculation of its harmonic spectrum, by frozen waves, found no imaginary mode at its own wavevectors.", "The remaining notes are on the crystal's structure and ground state.", "Learned potentials relaxed some other structures of this formula and put them higher, and DFT didn't calculate them, so one may still be lower.", "In its magnetic order, a distortion strains the crystal by up to 0.3%, which is averaged out in the structure that is given."]}, "run_times": {"this_property": ["r²SCAN finite-difference Γ-point phonons with their ground state (6 atoms, 972 k-points, spin-polarised): 4.8 min on 16 vCPUs (AMD EPYC)."]}}